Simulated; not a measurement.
{"formula": "CaGaAl", "space_group": "C2/m", "property": "relaxed structure and formation energy", "method": {"name": "r²SCAN", "program": "dft", "known_error": "On alloys and other crystals with few anions or none in our tests, it missed measured formation enthalpies by 0.05 eV per atom and volumes by 1.5% on average. Its competing phases and elements may have used any of our builds. Put on one zero, their energies agreed within 0.13 meV per atom in nine of ten, but about one magnetic run in fifty ended in another state."}, "notes": ["A learned potential took the relaxation's first steps, and DFT finished it. No distortion of lower symmetry was looked for, except any that an order of spins or orbitals brings, so the crystal may be unstable against one.", "The hull is built from a list of measured and predicted phases of these elements, in the same method. Most of those were relaxed by a learned potential and then loosely by DFT, which in a few left the potential's cell as it was.", "The states at the Fermi level are averaged over about 0.1 eV.", "The formation energy is relative to fcc Ca, α-Ga and fcc Al.", "The relaxed crystal is itself among the listed phases, one from the Materials Project."], "structure": {"cell": {"a": 10.555, "b": 4.507, "c": 7.389, "beta": 132.44}, "sites": [["Ca", "4i", 0.0494, 0, 0.3029], ["Ga", "4i", 0.3399, 0, 0.2834], ["Al", "4i", 0.3366, 0, 0.9057]], "relaxed_in": "r²SCAN", "before_relaxation": {"source": "a calculated one from the Materials Project", "space_group": "C2/m", "cell": {"a": 10.569, "b": 4.492, "c": 7.385, "beta": 132.2}, "sites": [["Ca", "4i", 0.0499, 0, 0.3041], ["Ga", "4i", 0.3395, 0, 0.2831], ["Al", "4i", 0.3372, 0, 0.9069]]}}, "values": {"formation_energy_eV_per_atom": -0.47, "energy_above_hull_meV_per_atom": 12, "cohesive_energy_eV_per_atom": 3.31, "band_gap_eV": 0.0, "states_at_fermi_level_per_eV_per_atom": 0.27, "unenhanced_sommerfeld_coefficient_mJ_per_K2_per_mol_of_atoms": 0.64, "density_g_per_cm3": 3.5, "volume_Å3_per_atom": 21.61, "magnetic_order": "none", "dimensions_of_bonding": 3, "is_polar": false, "nearest_neighbours_Å": {"Ga–Al": 2.64, "Ca–Ga": 3.09}, "neighbours": {"Ca": "6 Ga at 3.09 to 3.41 Å, 6 Al at 3.14 to 3.38 Å and 4 Ca (1 at 3.70 and 3 at 3.85 Å)", "Ga": "3 Al (2 at 2.64 and 1 at 2.77 Å), 1 Ga at 2.66 Å and 6 Ca at 3.09 to 3.41 Å", "Al": "3 Ga (2 at 2.64 and 1 at 2.77 Å), 1 Al at 2.71 Å and 6 Ca at 3.14 to 3.38 Å"}, "lowest_mixture_of_other_formulas": [{"formula": "CaAl2", "space_group": "Fd-3m", "share_of_atoms": 0.5, "formation_energy_eV_per_atom": -0.363, "structure_is_from": "the Materials Project"}, {"formula": "CaGa2", "space_group": "P6_3/mmc", "share_of_atoms": 0.5, "formation_energy_eV_per_atom": -0.601, "structure_is_from": "the Materials Project"}], "energy_above_that_mixture_meV_per_atom": 12}, "notes_on_the_results": {"notes": ["Another structure of this formula, one from Alexandria in space group Pnma, lies 10 meV per atom below the crystal. That structure has a formation energy of −0.480 eV per atom and 21.5 Å³ per atom, and is listed with 12 atoms in its primitive cell. On its own mesh of k-points, that structure's gap is zero in r²SCAN.", "No moments survive from a start with parallel spins.", "Its electrons could fill whole bands, but these overlap the next by at least 1.15 eV."]}, "run_times": {"relaxation_and_ground_state": ["The learned potential PET-MAD, first guess at the structure, which DFT may not use (6 atoms): 11 s on 4 vCPUs (AMD EPYC).", "r²SCAN single point, 4 runs (6 atoms): from 8 s (72 k-points, spin-polarised) to 15 s (768 k-points) on 4 vCPUs (AMD EPYC), summing to 45 s.", "r²SCAN relaxation, 2 runs (6 atoms): 8 s (300 k-points, 6 steps) and 13 s (768 k-points, 5 steps) on 16 vCPUs (AMD EPYC).", "r²SCAN single point with band energies (6 atoms, 360 k-points, bands at 468 k-points): 11 s on 16 vCPUs (AMD EPYC).", "Together these used 12 vCPU-minutes."]}}